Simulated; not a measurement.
{"material": "amorphous SiO₂/largely crystalline HfO₂ with an oxide layer of 50% Tb and 50% W", "family": "dipole layers between amorphous silica and largely crystalline hafnia", "design": {"dopant": "W", "codopant": "Tb", "share": 50}, "added_cations_1e14_per_cm2": {"Tb": 3.63, "W": 3.63}, "method": "Learned potentials made this structure. NEP89 quenched the two films, and PET-MAD relaxed them, and then, with every mass set to 25 u, melted the middle of the stack at 5000 K, held it at 3200 K for 4.5 ps, cooled it to 1400 K in 9 ps and then to 100 K, and relaxed it. r²SCAN in our DFT code at 500 eV (PAW, Γ point, dipole correction) then relaxed it for up to 12 steps, towards 0.12 eV/Å. Atoms tagged 0 stayed where the potentials put them, and those tagged 2 moved as one body. The undoped stacks' and crystalline oxides' values were calculated beforehand in our DFT code, with the same PAW files. A threshold shift is the vacuum step of a blank, which is the same stack with a layer of HfO₂, less this stack's. The learned potential is poor for open 4f shells, so it melted Y in place of Tb, and only the DFT relaxation tells the two apart. There Tb is trivalent, with its 4f electrons held in the core, so their levels are left out of the gap.", "check_against_measurements": "This method missed its check: for six elements, differences between mean shifts were 0.32 V off, where 0.25 was allowed and predicting no change gives 0.44. That supports a large change's direction, and not its size. The other quantities are unchecked. No measured shift was compared for Tb. No measured shift was compared for W.", "limits": "There is no silicon channel, gate metal or fixed charge, and the layer was put at the interface by hand. The potentials have no explicit long-range electrostatics. PET-MAD's energies favour large dipoles more than r²SCAN's do, so it probably exaggerates differences between layers. The slab's free faces can set its gap. The melt's height is fixed by an assumed volume for each oxide, which the added thickness mostly repeats.", "note": "This is one small glass. Its step scatters from glass to glass by 0.6 to 1.2 V, depending on the layer, so only the mean of many is a prediction. A state's shares are as our DFT code divides it among the atoms, and another division would give other shares.", "caution": "Some of these results are doubtful; see the notes after them.", "zero_of_the_shifts": "The blank only adds HfO₂ to HfO₂, which should shift nothing, yet its vacuum step lies 0.26 ± 0.05 V from that of the stack with no layer, for an unknown cause. So the zero of these shifts is unsure by about that much, and those from the blank were mostly more negative than the measured ones. This layer's mean shift is negative from the blank and positive from the stack with no layer, so the calculation doesn't show which way it moves a threshold.", "threshold_shift_of_all_cells_V": {"mean": -0.208, "standard_error": 0.063, "cells": 125, "mean_from_the_stack_with_no_layer": 0.048}, "r2SCAN": {"vacuum_step_hafnia_less_silica_eV": -1.524, "slab_gap_eV": 3.87, "highest_filled_state_shares": {"O": 0.95, "Si": 0.01, "Hf": 0.02, "Tb": 0.01, "W": 0.0}, "lowest_empty_state_shares": {"O": 0.39, "Si": 0.01, "Hf": 0.01, "Tb": 0.02, "W": 0.57}, "threshold_shift_V": -0.102, "largest_force_left_eV_per_angstrom": 0.092, "dopants": {"Tb": {"effective_coordination_number": 5.73, "oxygen_bond_angstrom": 2.291, "share_of_its_oxygens_on_Si": 0.2, "share_of_its_oxygens_on_Hf": 0.35}, "W": {"effective_coordination_number": 4.14, "oxygen_bond_angstrom": 1.809, "share_of_its_oxygens_on_Si": 0.06, "share_of_its_oxygens_on_Hf": 0.38}}, "Si_O_Si_bridges": 45, "oxygens_on_one_Si": 6, "O_O_bonds": 0}, "structure_from_the_learned_potentials": {"cell_angstrom": [10.5, 10.5, 30.0], "elements": "O Si O O O O O O O O O O O Si Si Si O O Si Si O O O O Si Si O Si Si O Si O Si O O O O Si O Si Si O O O Si O O O O O Si O O O O O O O Si O Si O Si O O Si Si Si Si O O O O Hf O O O Hf O O O Hf O O Hf O O Hf Hf O O Hf O O O O Hf O O O O Hf Hf O Hf O Hf Hf O Hf O O O Hf O O Hf O O Hf O O O Hf Hf O Hf O O O O Hf Hf O O Hf O O O O O Hf O O Tb O O W O O W O O O O W O O O O Tb W O O Tb O O O Tb O", "tags": "10011000111011110011001000001110011011000111110101101001111000011100110012112122211122112221111112212122222121121222112122112111221221122111222111111111111111111111111111", "positions_angstrom": [[7.487, 9.068, 11.943], [8.002, 7.991, 6.049], [7.133, 3.147, 7.42], [7.954, 6.517, 9.498], [0.659, 4.42, 9.623], [8.863, 3.274, 5.512], [6.727, 7.056, 5.662], [1.797, 2.548, 8.499], [8.893, 5.116, 13.493], [4.872, 4.598, 12.718], [1.448, 6.624, 10.822], [3.029, 1.208, 6.585], [9.535, 0.127, 11.92], [6.192, 10.057, 11.8], [8.589, 3.599, 13.151], [4.726, 5.745, 13.83], [7.755, 9.486, 5.387], [6.931, 1.698, 5.163], [4.673, 4.466, 11.128], [3.809, 8.355, 12.148], [6.109, 5.636, 7.795], [7.339, 0.576, 7.523], [0.084, 1.969, 10.487], [2.779, 5.827, 8.4], [5.842, 5.8, 6.208], [6.678, 1.872, 8.29], [9.803, 2.257, 7.968], [6.895, 0.259, 5.965], [4.812, 9.012, 9.426], [1.294, 6.374, 13.509], [1.093, 7.376, 12.235], [10.271, 7.116, 8.18], [10.006, 3.238, 6.649], [2.24, 8.561, 12.562], [5.204, 2.973, 10.817], [5.298, 10.439, 5.967], [5.625, 5.55, 10.383], [6.664, 2.373, 11.19], [10.113, 4.796, 7.095], [2.876, 5.554, 6.801], [8.895, 7.682, 8.838], [7.269, 1.907, 9.77], [7.708, 2.964, 14.351], [5.722, 10.071, 10.249], [9.095, 9.138, 11.539], [9.874, 2.605, 12.922], [8.03, 8.326, 7.634], [3.136, 4.637, 10.678], [1.516, 6.285, 6.216], [4.795, 9.605, 12.639], [0.028, 1.425, 12.018], [4.183, 9.732, 8.132], [6.514, 1.087, 12.193], [0.881, 2.665, 6.0], [4.234, 6.1, 6.077], [9.233, 8.791, 9.961], [4.354, 7.065, 12.923], [3.791, 8.374, 10.53], [1.975, 5.394, 9.826], [3.01, 3.944, 6.607], [10.464, 6.344, 6.756], [6.355, 4.455, 5.393], [4.367, 0.51, 7.17], [3.571, 4.178, 17.544], [1.439, 0.956, 12.586], [6.36, 6.344, 9.201], [2.219, 2.569, 6.919], [7.271, 3.165, 5.807], [0.375, 2.827, 9.193], [5.725, 7.798, 8.981], [9.401, 7.14, 5.75], [5.075, 1.674, 8.073], [7.287, 9.792, 17.305], [9.167, 10.105, 24.409], [5.787, 4.538, 19.005], [3.803, 4.743, 20.625], [5.667, 8.641, 23.016], [9.162, 5.897, 20.597], [2.167, 0.864, 22.829], [2.168, 3.39, 23.017], [7.418, 0.898, 24.785], [5.711, 5.843, 20.66], [0.271, 9.974, 20.723], [9.336, 7.365, 19.185], [7.416, 7.523, 23.305], [3.916, 6.149, 24.777], [1.561, 4.211, 15.849], [4.084, 3.24, 19.306], [2.168, 10.106, 24.41], [3.918, 8.957, 24.837], [9.165, 0.859, 22.826], [5.688, 0.555, 20.665], [7.388, 1.98, 21.177], [0.374, 2.139, 17.372], [2.256, 9.816, 19.166], [7.354, 7.174, 21.023], [9.076, 0.616, 20.814], [3.918, 0.899, 24.78], [2.168, 8.639, 23.018], [7.535, 9.957, 20.532], [5.668, 6.115, 22.824], [2.183, 5.975, 20.785], [3.917, 2.274, 23.31], [9.167, 3.384, 23.021], [5.668, 4.858, 24.406], [7.414, 3.709, 24.836], [3.916, 7.525, 23.307], [0.233, 3.04, 19.332], [7.416, 8.957, 24.832], [3.849, 8.606, 19.656], [3.944, 2.001, 21.135], [0.419, 3.706, 24.836], [9.095, 1.803, 19.228], [5.668, 10.108, 24.409], [9.169, 8.636, 23.018], [0.415, 6.147, 24.786], [0.546, 8.494, 19.407], [5.198, 3.203, 15.712], [9.171, 6.108, 22.825], [2.223, 0.745, 20.684], [2.162, 6.113, 22.827], [3.918, 3.708, 24.835], [2.207, 2.306, 19.29], [6.933, 2.062, 15.824], [0.417, 7.519, 23.311], [10.219, 6.324, 15.814], [7.427, 3.243, 19.357], [3.936, 7.261, 21.231], [0.418, 8.956, 24.837], [7.417, 6.15, 24.777], [0.692, 4.725, 20.452], [2.167, 4.857, 24.409], [7.416, 2.271, 23.311], [0.443, 7.245, 21.184], [7.439, 4.709, 20.89], [0.418, 2.271, 23.31], [5.667, 3.391, 23.015], [5.268, 7.079, 19.046], [2.238, 7.037, 16.398], [5.815, 0.306, 15.313], [5.67, 0.865, 22.828], [9.168, 4.856, 24.409], [0.415, 0.896, 24.781], [3.594, 5.381, 14.946], [5.103, 6.079, 16.949], [5.408, 9.691, 19.162], [10.103, 8.053, 12.283], [10.327, 0.597, 16.68], [7.426, 8.551, 14.625], [10.208, 9.748, 17.88], [1.386, 5.957, 15.354], [7.073, 7.142, 16.923], [0.399, 2.019, 21.134], [3.875, 10.001, 21.129], [7.473, 3.038, 17.362], [6.361, 9.156, 15.931], [6.021, 5.921, 14.759], [5.659, 1.957, 19.194], [3.052, 2.746, 14.071], [4.804, 8.297, 16.237], [7.248, 8.298, 18.954], [3.379, 3.231, 15.794], [7.652, 3.463, 11.807], [8.785, 0.898, 15.876], [8.132, 6.485, 14.988], [0.961, 0.091, 15.416], [9.175, 4.404, 19.132], [3.075, 1.6, 16.36], [2.723, 0.629, 14.156], [2.18, 7.245, 19.223]]}, "structure_after_r2SCAN": {"cell_angstrom": [10.5, 10.5, 30.0], "elements": "O Si O O O O O O O O O O O Si Si Si O O Si Si O O O O Si Si O Si Si O Si O Si O O O O Si O Si Si O O O Si O O O O O Si O O O O O O O Si O Si O Si O O Si Si Si Si O O O O Hf O O O Hf O O O Hf O O Hf O O Hf Hf O O Hf O O O O Hf O O O O Hf Hf O Hf O Hf Hf O Hf O O O Hf O O Hf O O Hf O O O Hf Hf O Hf O O O O Hf Hf O O Hf O O O O O Hf O O Tb O O W O O W O O O O W O O O O Tb W O O Tb O O O Tb O", "tags": "10011000111011110011001000001110011011000111110101101001111000011100110012112122211122112221111112212122222121121222112122112111221221122111222111111111111111111111111111", "positions_angstrom": [[7.427, 9.055, 11.904], [8.002, 7.991, 6.049], [7.133, 3.147, 7.42], [7.962, 6.511, 9.5], [0.644, 4.445, 9.596], [8.863, 3.274, 5.512], [6.727, 7.056, 5.662], [1.797, 2.548, 8.499], [8.821, 5.178, 13.459], [4.852, 4.497, 12.653], [1.418, 6.656, 10.807], [3.029, 1.208, 6.585], [9.325, 0.229, 11.834], [6.142, 10.053, 11.788], [8.501, 3.656, 13.13], [4.589, 5.644, 13.731], [7.755, 9.486, 5.387], [6.931, 1.698, 5.163], [4.647, 4.436, 11.059], [3.782, 8.305, 12.091], [6.109, 5.636, 7.795], [7.339, 0.576, 7.523], [0.067, 2.027, 10.489], [2.779, 5.827, 8.4], [5.842, 5.8, 6.208], [6.678, 1.872, 8.29], [9.803, 2.257, 7.968], [6.895, 0.259, 5.965], [4.807, 9.008, 9.415], [1.166, 6.464, 13.491], [1.043, 7.445, 12.193], [10.271, 7.116, 8.18], [10.006, 3.238, 6.649], [2.23, 8.589, 12.536], [5.158, 2.944, 10.717], [5.298, 10.439, 5.967], [5.612, 5.54, 10.364], [6.609, 2.365, 11.167], [10.113, 4.796, 7.095], [2.876, 5.554, 6.801], [8.895, 7.682, 8.838], [7.267, 1.897, 9.77], [7.622, 3.085, 14.365], [5.668, 10.098, 10.241], [9.023, 9.197, 11.494], [9.777, 2.647, 12.912], [8.03, 8.326, 7.634], [3.102, 4.654, 10.668], [1.516, 6.285, 6.216], [4.78, 9.518, 12.608], [-0.107, 1.457, 11.994], [4.183, 9.732, 8.132], [6.435, 1.091, 12.187], [0.881, 2.665, 6.0], [4.234, 6.1, 6.077], [9.201, 8.825, 9.928], [4.245, 6.96, 12.813], [3.756, 8.352, 10.478], [1.952, 5.417, 9.813], [3.01, 3.944, 6.607], [10.464, 6.344, 6.756], [6.355, 4.455, 5.393], [4.367, 0.51, 7.17], [3.251, 4.072, 17.313], [1.24, 0.84, 12.557], [6.368, 6.343, 9.201], [2.219, 2.569, 6.919], [7.271, 3.165, 5.807], [0.37, 2.847, 9.181], [5.752, 7.809, 8.997], [9.401, 7.14, 5.75], [5.075, 1.674, 8.073], [6.889, 9.836, 17.204], [8.694, 10.078, 24.279], [5.351, 4.542, 18.861], [3.329, 4.743, 20.433], [5.194, 8.615, 22.886], [8.7, 5.878, 20.465], [1.694, 0.838, 22.699], [1.695, 3.363, 22.888], [6.945, 0.872, 24.655], [5.246, 5.837, 20.52], [-0.216, 9.963, 20.59], [8.876, 7.351, 19.074], [6.943, 7.496, 23.176], [3.442, 6.123, 24.647], [1.291, 4.107, 15.563], [3.637, 3.227, 19.136], [1.694, 10.08, 24.281], [3.445, 8.931, 24.707], [8.692, 0.832, 22.696], [5.216, 0.555, 20.542], [6.92, 1.978, 21.048], [-0.029, 2.058, 17.242], [1.786, 9.824, 19.053], [6.878, 7.164, 20.902], [8.606, 0.614, 20.691], [3.444, 0.872, 24.651], [1.694, 8.613, 22.888], [7.062, 9.964, 20.429], [5.195, 6.089, 22.694], [1.716, 5.964, 20.656], [3.444, 2.248, 23.18], [8.694, 3.358, 22.891], [5.194, 4.832, 24.276], [6.941, 3.682, 24.706], [3.443, 7.499, 23.178], [-0.226, 3.023, 19.191], [6.943, 8.93, 24.702], [3.379, 8.613, 19.54], [3.483, 1.99, 20.999], [-0.055, 3.679, 24.706], [8.65, 1.798, 19.11], [5.195, 10.081, 24.279], [8.696, 8.61, 22.888], [-0.059, 6.12, 24.656], [0.078, 8.478, 19.295], [4.958, 3.084, 15.474], [8.698, 6.082, 22.695], [1.761, 0.748, 20.554], [1.688, 6.087, 22.697], [3.445, 3.682, 24.705], [1.756, 2.317, 19.162], [6.712, 2.002, 15.637], [-0.056, 7.493, 23.181], [10.129, 6.354, 15.847], [6.97, 3.224, 19.228], [3.468, 7.246, 21.1], [-0.055, 8.929, 24.707], [6.944, 6.123, 24.647], [0.232, 4.713, 20.305], [1.694, 4.831, 24.279], [6.943, 2.245, 23.181], [-0.02, 7.229, 21.062], [6.978, 4.703, 20.758], [-0.056, 2.244, 23.18], [5.194, 3.365, 22.885], [4.8, 7.09, 18.914], [2.257, 6.762, 16.398], [5.614, 0.247, 15.069], [5.197, 0.839, 22.699], [8.694, 4.83, 24.279], [-0.058, 0.87, 24.651], [3.38, 5.229, 14.738], [4.66, 6.106, 16.803], [4.932, 9.704, 19.041], [10.09, 8.178, 12.236], [10.013, 0.507, 16.506], [7.299, 8.457, 14.576], [9.806, 9.679, 17.712], [1.239, 5.886, 15.28], [6.692, 7.201, 16.848], [-0.061, 2.013, 21.001], [3.401, 9.99, 21.016], [7.075, 2.924, 17.246], [6.119, 9.113, 15.77], [5.811, 5.863, 14.738], [5.198, 1.953, 19.071], [2.843, 2.592, 13.871], [4.515, 8.313, 15.942], [6.778, 8.316, 18.851], [3.154, 3.124, 15.568], [7.56, 3.481, 11.797], [8.502, 0.77, 15.626], [7.94, 6.404, 15.053], [0.723, -0.023, 15.324], [8.715, 4.398, 18.989], [2.832, 1.502, 16.188], [2.551, 0.43, 14.089], [1.707, 7.243, 19.1]]}, "notes_on_the_results": {"known_limit": "Where our DFT code holds a lanthanide's 4f shell in the core, it uses pslibrary's PAW files with an added f projector. That projector was set by agreement with VASP, so a repeat in VASP isn't wholly independent. "}, "run_times": ["melt and quench of 2 cells with the learned potential PET-MAD, 64 runs (170 atoms): 2,822 to 5,839 s each on 4 vCPUs (AMD EPYC, Intel Xeon).", "r²SCAN relaxation in our DFT code, 128 runs (170 atoms): 163 to 1,241 s each on 16 vCPUs (AMD EPYC, Intel Xeon).", "HSE06 single point in our DFT code, 3 runs (170 atoms): 606 to 1,069 s each on 16 vCPUs (AMD EPYC, Intel Xeon)."]}